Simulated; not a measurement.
{"formula": "CsLaMnTe3", "space_group": "Cmcm", "property": "Bader charges", "method": {"name": "r²SCAN+rVV10, with Bader's analysis of the density", "program": "our DFT code", "known_error": "In our tests on over 100 crystals, our DFT code's and VASP's mean charges of an element differed by 0.01 e in the median, and by about 0.3 e at most, in perchlorates, where our DFT code's match a calculation with all the electrons."}, "notes": ["A Bader charge is not an oxidation state: in a salt it's usually smaller, and in an alloy it also counts how the atoms share the space.", "Our own script averages the atoms' charges, and gives any maximum of the density on a bond between two like atoms of a non-metal or metalloid to those atoms.", "The values leave out spin–orbit coupling.", "The remaining notes are on the crystal's structure and ground state.", "Without a U, the gap in r²SCAN+rVV10 of a compound with moments on an open d shell can be several times too narrow.", "With spin–orbit coupling a gap in r²SCAN+rVV10 is usually too narrow, so it needn't be nearer the real one than the gap without.", "r²SCAN+rVV10 can choose the wrong magnetic order, or give one to a crystal that really has none."], "caution": "The crystal's structure or ground state is in some doubt; see the notes after the results.", "structure": {"cell": {"a": 4.607, "b": 16.521, "c": 12.246}, "sites": [["Cs", "4c", 0, 0.2582, 0.25], ["La", "4a", 0, 0, 0], ["Mn", "4c", 0, 0.5402, 0.25], ["Te", "4c", 0, 0.943, 0.25], ["Te", "8f", 0, 0.3718, 0.5636]], "relaxed_in": "r²SCAN+rVV10", "starting_structure": "a calculated one from the Open Quantum Materials Database"}, "values": {"mean_charges_e": {"Cs": 0.79, "La": 1.74, "Mn": 0.89, "Te": -1.14}, "mean_basin_volumes_Å3": {"Cs": 40.2, "La": 23.3, "Mn": 16.8, "Te": 50.9}}, "ground_state": {"method": "r²SCAN+rVV10", "program": "our DFT code", "energy_above_hull_meV_per_atom": 11, "magnetic_order": "antiferromagnetic"}, "notes_on_the_results": {"notes": ["The remaining notes are on the crystal's structure and ground state.", "The ground state's band edges weren't searched for again with spin–orbit coupling, so its gap with that may be too wide."]}, "run_times": {"this_property": ["Our DFT code, r²SCAN+rVV10 single point with Bader charges (24 atoms, 48 k-points, spin-polarised): 2.4 min on 16 vCPUs (Intel Xeon)."]}}